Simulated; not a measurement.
{"formula": "Ca3P6O6N8", "space_group": "P-3", "property": "Seebeck coefficient against doping and temperature", "of": {"carriers": "electrons"}, "method": {"name": "Boltzmann equation at a constant relaxation time, on r²SCAN's bands with spin–orbit coupling", "program": "The DFT code and BoltzTraP2 26.3.1", "known_error": "In our only tests with gaps over 1 eV in r²SCAN, on three oxides and TiCoSb, whose gaps reach 2.2 eV, it fell short of all 14 measured coefficients, typically by a third."}, "notes": ["BoltzTraP2 interpolated the bands from 50 k-points that symmetry leaves distinct, and misses further points near the edges by about 1 meV.", "Each mass is that of one parabolic band with as many electrons and the same conductivity or Seebeck coefficient.", "The values without an axis are for grains of all orientations side by side.", "While one sign of carrier conducts, the coefficient depends on how the relaxation time changes with energy, and not on its length. The second set of values has scattering in proportion to the density of states, which in doped crystals missed measurements by more, nearly always falling short, and sometimes had the wrong sign.", "Doping only moves the Fermi level in the static crystal's bands, which is crude at 10²¹ per cm³. Phonon drag and polarons are left out, and whether the crystal can be so doped or so heated isn't calculated.", "The remaining notes are on the crystal's structure and ground state.", "The gap in r²SCAN is typically 20 to 30% too narrow, by our tests."], "structure": {"cell": {"a": 7.224, "c": 5.834}, "sites": [["Ca", "1a", 0, 0, 0], ["Ca", "2d", "1/3", "2/3", 0.1184], ["P", "6g", 0.1779, 0.3966, 0.6172], ["O", "6g", 0.0748, 0.3605, 0.8532], ["N", "2d", "1/3", "2/3", 0.5878], ["N", "6g", 0.0334, 0.3338, 0.3896]], "relaxed_in": "r²SCAN", "starting_structure": "a guess, made by putting other elements into another crystal's structure, and relaxing or resizing it with learned potentials"}, "values": {"net_doping_per_cm3": [1e+18, 1e+19, 1e+20, 1e+21], "seebeck_coefficient_microvolt_per_K": {"300 K": [-486, -292, -128, -69], "600 K": [-617, -421, -238, -105], "900 K": [-690, -492, -299, -126]}, "seebeck_coefficient_with_scattering_by_density_of_states_microvolt_per_K": {"300 K": [-421, -228, -62, 25], "600 K": [-522, -324, -136, 0], "900 K": [-592, -394, -200, -36]}, "seebeck_coefficient_by_axis_microvolt_per_K": {"a": {"300 K": [-483, -288, -123, -67], "600 K": [-612, -415, -233, -101], "900 K": [-685, -487, -294, -122]}, "c": {"300 K": [-492, -298, -134, -70], "600 K": [-625, -429, -245, -109], "900 K": [-697, -499, -306, -132]}}, "conductivity_over_relaxation_time_1e18_per_ohm_m_s": {"300 K": [0.027, 0.26, 2.3, 13], "600 K": [0.019, 0.19, 1.7, 11], "900 K": [0.013, 0.13, 1.2, 8.9]}, "conductivity_over_relaxation_time_by_axis_1e18_per_ohm_m_s": {"a": {"300 K": [0.025, 0.25, 2.1, 11], "600 K": [0.017, 0.17, 1.5, 9.4], "900 K": [0.011, 0.11, 1.1, 7.5]}, "c": {"300 K": [0.031, 0.3, 2.8, 17], "600 K": [0.023, 0.22, 2.1, 14], "900 K": [0.016, 0.16, 1.5, 12]}}, "fermi_level_above_the_conduction_band_bottom_eV": {"300 K": [-0.08, -0.02, 0.07, 0.21], "600 K": [-0.24, -0.12, 0.01, 0.18], "900 K": [-0.43, -0.25, -0.07, 0.14]}, "conductivity_mass_in_electron_masses": {"300 K": [1.1, 1.1, 1.2, 2.1], "600 K": [1.5, 1.5, 1.7, 2.6], "900 K": [2.2, 2.2, 2.3, 3.2]}, "seebeck_mass_in_electron_masses": {"300 K": [0.95, 0.95, 1.1, 2.4], "600 K": [1.3, 1.3, 1.4, 1.9], "900 K": [1.5, 1.5, 1.6, 1.6]}, "highest_power_factor_over_relaxation_time_1e10_W_per_m_K2_s": {"300 K": 6.3, "600 K": 13, "900 K": 16}, "doping_at_that_power_factor_per_cm3": {"300 K": 9e+20, "600 K": 6e+20, "900 K": 5e+20}, "seebeck_coefficient_at_that_power_factor_microvolt_per_K": {"300 K": -72, "600 K": -135, "900 K": -176}, "with_a_coefficient_of_at_least_100_microvolt_per_K": {"highest_power_factor_over_relaxation_time_1e10_W_per_m_K2_s": {"300 K": 4.0}, "doping_at_that_power_factor_per_cm3": {"300 K": 2e+20}, "seebeck_coefficient_at_that_power_factor_microvolt_per_K": {"300 K": -100}}, "gap_of_these_bands_eV": 4.83}, "ground_state": {"method": "r²SCAN", "program": "dft", "energy_above_hull_meV_per_atom": 4, "magnetic_order": "none"}, "notes_on_the_results": {"notes": ["The bands have a gap of 4.83 eV, against a gap of 4.83 eV without spin–orbit coupling.", "Within 0.3 eV of their bottom, the conduction bands have minima at Γ (one valley) and at a point near k = (0.67, −0.33, 0.33) (2 valleys, 0.16 eV higher). Here k is in the reciprocal axes of the conventional cell. Valleys with a barrier of under 15 meV between them count as one.", "The highest power factor is sought among the dopings of 10¹⁷ to 10²¹ per cm³ that give the coefficient the carriers' own sign, and leave the Fermi level within 0.5 eV of the gap. At 300 K its coefficient is under 100 μV/K in size, so the carriers' own conduction of heat would leave a poor thermoelectric."]}, "run_times": {"this_property": ["r²SCAN+SOC single point with band energies, 2 runs (23 atoms, 4×4×4 k-mesh): 21 s (bands at 32 k-points) and 29 s (bands at 50 k-points) on 16 vCPUs (AMD EPYC).", "BoltzTraP2, band interpolation and Boltzmann transport (23 atoms, 14 bands, 50 irreducible k-points): 4 s on 4 vCPUs (Intel Xeon).", "BoltzTraP2, band interpolation and search for valleys (23 atoms, 14 bands, 50 irreducible k-points): 2 s on 4 vCPUs (Intel Xeon).", "Together these used 14 vCPU-minutes."]}}